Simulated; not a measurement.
{"formula": "AlN", "space_group": "P6_3mc", "property": "a U for most anions' p and metals' d shells, and the gap", "method": {"name": "ACBN0, starting from the crystal as relaxed in r²SCAN", "program": "Octopus 16.4; Quantum ESPRESSO 7.5", "run_in": "PBEsol+U by ACBN0", "as_run": ["Octopus calculated a U, less its J, for each shell below, from its own orbitals and occupations by ACBN0, self-consistently in PBEsol, without spin or spin–orbit coupling and with no atom moved."], "by_quantity": ["band gap: PBEsol with ACBN0's U's"], "in_general": "ACBN0 gives most anions' p shells and most metals' filled or filling d shells a U, from their Hartree–Fock energy, self-consistently in PBEsol without spin–orbit coupling. Its orbitals aren't orthogonalised, which can change gaps by 1 eV. A magnet starts from its ground state's order, and its orbitals' states aren't searched. On 67 crystals, four magnetic, our tests missed measured gaps by 0.5 eV on average, and by up to 2.4. Octopus calculates the U's and the bands, and Quantum ESPRESSO checks the gap with the same U's. Our own scripts read the gaps from them."}, "notes": ["Octopus calculated a U, less its J, for each shell below, from its own orbitals and occupations by ACBN0, self-consistently in PBEsol, without spin or spin–orbit coupling and with no atom moved.", "Hubbard U: N 2p 7.69 eV. No other shell gets one. A state counts towards a U by its share on that shell, so the U is smaller, often by half, where the shell's band mixes with another.", "The band edges were sought on the k-mesh, and at the ground state's own edges and nearest valleys."], "values": {"band_gap_by_ACBN0_in_eV": 6.52, "mean_U_of_the_most_electronegative_anion's_p_shell_by_ACBN0_in_eV": 7.7}, "structure": {"cell": {"a": 3.107, "c": 4.978}, "sites": [["Al", "2b", "1/3", "2/3", 0], ["N", "2b", "1/3", "2/3", 0.3816]], "relaxed_in": "r²SCAN", "starting_structure": "a measured one from the Crystallography Open Database"}, "notes_on_the_results": {"notes": ["Band gap: those U's give 6.52 eV (Quantum ESPRESSO, which checks it, gives 6.56 eV). It is direct. In plain PBEsol, on the same structure, the gap is 4.14 eV."]}, "run_times": {"this_calculation": ["Octopus, PBEsol ACBN0 self-consistent DFT+U ground state with a second run without U (4 atoms, 144 k-points, 18×18×30 real-space grid): 99 s on 16 vCPUs (AMD EPYC)."]}}